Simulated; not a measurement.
{"formula": "Rh3Zn2Si", "space_group": "Cmmm", "property": "optical response and colour of a metal", "method": {"name": "r²SCAN", "program": "dft", "known_error": "In our tests on 21 metals, its reflectance near 633 nm missed the measured one by 4 percentage points in the median, but by 19 to 28 in copper, TiN and AuAl₂, and in an earlier test by 38 in VN."}, "notes": ["The spectrum is that of independent particles, without local fields or spin–orbit coupling. The free electrons' damping isn't calculated, but taken as 0.1 eV. The transitions between bands are smeared by 0.1 eV, and their lifetimes, which would smooth peaks and dips, are left out.", "A reflectance is a flat surface's at normal incidence, and the colour is that of its mirror reflection in daylight. They and ε are means over polarisations. The film is free-standing and has that mean ε, and the sunlight is AM1.5G. The sphere is far smaller than the wavelength, and a value for a range is a mean over photon energy.", "The lowest plasmon is taken as the first energy at which ε₁ rises through zero with an ε₂ under 2, or under 5 if that zero is sharp. The strongest peak of energy loss can lie far higher. Over 8 eV ε₁ often grazes zero, so the plasmon can be many eV wide, and another zero could have counted. Its energy hasn't been tested against measurement."], "structure": {"cell": {"a": 4.163, "b": 12.488, "c": 5.984}, "sites": [["Rh", "4k", 0, 0, 0.259], ["Rh", "8n", 0, 0.3284, 0.2668], ["Zn", "2b", 0.5, 0, 0], ["Zn", "2c", 0.5, 0, 0.5], ["Zn", "4i", 0, 0.1662, 0], ["Si", "4j", 0, 0.1614, 0.5]], "relaxed_in": "r²SCAN", "starting_structure": "a calculated one from the Alexandria database"}, "values": {"unscreened_plasma_energy_of_free_electrons_eV": 5.02, "least_unscreened_plasma_energy_over_polarisations_eV": 4.89, "polarisation_of_plasmon_and_onset": "none, as they are those of the mean ε", "lowest_plasmon_eV": 19.67, "interband_onset_eV": null, "reflectance_percent": {"450 nm": 49, "550 nm": 50, "633 nm": 50, "650 nm": 50}, "permittivity_at_633_nm": {"ε1": 2.7, "ε2": 18}, "interband_ε2": {"0.5 eV": 22, "0.75 eV": 18, "1 eV": 18, "1.25 eV": 20, "1.5 eV": 19, "2 eV": 18, "3 eV": 13, "5 eV": 5.1}, "colour_CIELAB": {"L*": 76, "a*": 0, "b*": 1, "C*": 1}, "sunlight_absorbed_by_an_opaque_piece_percent": 46, "daylight_through_a_10_nm_film_percent": 25, "width_of_hyperbolic_range_eV": 0.0, "absorption_of_a_small_sphere_in_water_um2_per_um3": {"400 to 700 nm": 15, "700 to 1350 nm": 6.7}, "mean_interband_ε2_from_800_to_2500_nm": 19}, "ground_state": {"method": "r²SCAN", "program": "dft", "energy_above_hull_meV_per_atom": 0, "magnetic_order": "none"}, "notes_on_the_results": {"notes": ["The free electrons' plasma energy is 5.02 eV (5.0 along a, 4.9 along b and 5.1 along c). The mean ε₁ first rises through zero at 1.15 eV, but with an ε₂ of 21 that is too damped to count as a plasmon. The lowest zero that is sharp, or has little loss, is the plasmon at 19.67 eV.", "The mean ε₂ of the transitions between bands is already over 1 at 0.3 eV, the lowest energy that is looked at, so no onset is given. A clear window, in which it stays under 1 just above the plasmon, is looked for only where the plasmon lies under 5 eV.", "Between 0.5 and 5 eV, a small sphere of it in water absorbs with its most prominent peak at 4.64 eV, where its cross-section for each volume is 61 μm² per μm³ and ε is −0.29 + 5.8i for the polarisation that absorbs most. The sphere's plasmon needs ε₁ near −3.5 and a small ε₂.", "From 4.38 eV to 4.72 eV, ε₁ is negative for one polarisation and positive for another, and that is the widest of several such stretches. But to count as hyperbolic it has to be larger in size than ε₂ in both, and no such range is 0.05 eV wide. Within that stretch it comes nearest at 4.49 eV, where ε is −0.69 + 6.5i along a, −0.63 + 6.6i along b and 0.60 + 5.6i along c."]}, "run_times": {"this_property": ["r²SCAN single point with independent-particle optics (12 atoms, 384 k-points, 160 bands, k·p interpolation between the k-points): 2.8 min on 4 vCPUs (AMD EPYC)."]}}